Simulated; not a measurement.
{"formula": "NaBr", "space_group": "Fm-3m", "property": "the gap's shift by zero-point motion and by warming, and its slope", "method": {"name": "the gap with temperature, starting from the crystal as relaxed in r²SCAN+rVV10", "program": "VASP 6.6.1; our DFT code; the learned potential PET-OMAD; the learned potential PET-MAD", "settings": {"functional": "r2SCAN"}, "run_in": "r²SCAN", "by_quantity": ["band gap: r²SCAN+rVV10's gap plus its shift to 300 K, by r²SCAN's harmonic phonons, and in part a learned potential's expansion of a structure that it relaxed and DFT didn't", "slope of the gap with temperature, zero-point shift of the gap: r²SCAN's harmonic phonons, and in part a learned potential's expansion of a structure that it relaxed and DFT didn't"], "in_general": "Second-order perturbation theory (Allen, Heine and Cardona, non-adiabatic) shifts the ground state's band edges by PBEsol's or r²SCAN's harmonic phonons, corrected for long polar waves. Thermal expansion comes from a learned potential, which relaxes the crystal itself, and its effect from the ground state's method. Anharmonicity, spin–orbit coupling and excitons are omitted. PBE's zero-point shifts mostly lie within 25% of measured ones (Miglio and others, 2020), and slopes are usually too gentle. A run that names no functional takes r²SCAN where the tool allows that for the crystal, and otherwise PBEsol. In our tests on 15 crystals, r²SCAN's zero-point shifts were 40% over measured ones at the median. PBEsol's shifts are ABINIT's or Quantum ESPRESSO 7.5's, with our own pseudopotentials. r²SCAN's are VASP's, from displaced supercells. Our scripts join the sums and work out α, the expansion, supercells' force constants and, outside ABINIT, the longest waves."}, "caution": "Some of these results are doubtful; see the notes after them.", "values": {"zero-point_shift_of_the_gap_with_r²SCAN's_phonons_in_meV": -281, "shift_of_the_gap_at_300_K_from_the_static_crystal's_with_r²SCAN's_phonons_in_meV": -641, "change_of_the_gap_with_temperature_near_300_K_with_r²SCAN's_phonons_in_meV/K": -1.636, "change_of_the_gap_with_temperature_near_300_K_at_a_fixed_lattice_with_r²SCAN's_phonons_in_meV/K": -1.241, "zero-point_shift_of_the_gap_at_a_fixed_lattice_with_r²SCAN's_phonons_in_meV": -244, "shift_of_the_gap_at_300_K_at_a_fixed_lattice_with_r²SCAN's_phonons_in_meV": -506, "band_gap_at_300_K_with_r²SCAN's_phonons_in_eV": 4.35, "Fröhlich_coupling_α_of_the_more_strongly_coupled_carrier_with_r²SCAN's_phonons": 6.0}, "structure": {"cell": {"a": 5.897}, "sites": [["Na", "4a", 0, 0, 0], ["Br", "4b", 0.5, 0.5, 0.5]], "relaxed_in": "r²SCAN+rVV10", "starting_structure": "a measured one from the Crystallography Open Database"}, "notes_on_the_results": {"notes": ["The gap with temperature, by the non-adiabatic theory of Allen, Heine and Cardona in VASP, with r²SCAN's electrons and harmonic phonons in the ground state's own cell. Between the ground state's band edges this calculation has a gap of 5.09 eV.", "At a fixed lattice, zero-point motion moves the valence edge (at Γ) by +165 meV and the conduction edge (at Γ) by −79, and so the gap by −244. At 300 K these are +327, −179 and −506 meV.", "For comparison, the long-range field of polar phonons alone would bind a hole by 160 meV (α = 6, with ⟨√m⟩² = 2 electron masses), and an electron by 64 meV (α = 2.4, with ⟨√m⟩² = 0.33 electron masses). That is Fröhlich's αħω, with ε∞ = 2.7, ε₀ = 5.6 and a mean polar phonon of 27 meV. The Born charges and ε∞ are by perturbation theory in our DFT code, with r²SCAN.", "The phonons' mean energy is 15 meV. The atoms' root mean square displacements along one axis at 0 and 300 K are, in pm: Na 7.5 and 15.6; Br 5.2 and 13.8.", "The thermal expansion is by the quasi-harmonic approximation to first order, in the learned potential PET-OMAD, on a structure that the potential relaxed and DFT didn't. Put on the ground state's own cell, it changes the volume by +1.08% at 0 K and +4.07% at 300 K. In r²SCAN+rVV10 that moves the gap by −37 and −135 meV, with a slope of −0.395 meV/K near 300 K. A second learned potential, PET-MAD, gives its own expansion, likewise of a structure that it relaxed, by which the gap in r²SCAN+rVV10 moves by −32 and −101 meV, with a slope of −0.296 meV/K. Such potentials' expansions are typically 10 to 20% off measurement.", "In all, the gap lies −281 meV from the static crystal's at 0 K, and −641 meV at 300 K. Near 300 K it changes by −1.636 meV/K: −1.241 by vibrations and −0.395 by expansion. With r²SCAN+rVV10's static gap of 4.99 eV, that leaves 4.35 eV at 300 K.", "The phonons were calculated in one supercell, of 54 atoms and with one wave vector for its electrons, and interpolated to a mesh of 28×28×28, with a correction for longer polar waves. Halving that mesh moves the shifts at 0 and 300 K by 24 and 9 meV, and the slope by 0.17 meV/K, so they are rough. A hole couples so strongly that it may well trap itself, which this theory leaves out. The sum's broadening, of 20 meV, makes the polar phonons' part of the slope a tenth or two too steep."], "on_the_method": {"caveats": ["The phonons were calculated in one supercell, of 54 atoms and with one wave vector for its electrons, and interpolated to a mesh of 28×28×28, with a correction for longer polar waves. Halving that mesh moves the shifts at 0 and 300 K by 24 and 9 meV, and the slope by 0.17 meV/K, so they are rough.", "A hole couples so strongly that it may well trap itself, which this theory leaves out.", "A second learned potential, PET-MAD, gives its own expansion, likewise of a structure that it relaxed, by which the gap in r²SCAN+rVV10 moves by −32 and −101 meV, with a slope of −0.296 meV/K. Such potentials' expansions are typically 10 to 20% off measurement."]}}, "run_times": {"this_calculation": ["Our DFT code, r²SCAN single point (2 atoms, 6×6×6 k-mesh): 1 s on 4 vCPUs (Intel Xeon).", "Our DFT code, r²SCAN DFPT permittivity and Born charges with their ground state (2 atoms, 6×6×6 k-mesh, 6×6×6 k-mesh for the field's response in a reduced basis): 9 s on 4 vCPUs (Intel Xeon).", "The learned potential PET-OMAD, relaxation, and quasi-harmonic phonons in supercells (2-atom unit cell): 27 s on 4 vCPUs (AMD EPYC).", "Our DFT code, r²SCAN+rVV10 single point, 7 runs (2 atoms, 9×9×9 k-mesh): 2 s each on 4 vCPUs (Intel Xeon), summing to 14 s.", "Our DFT code, r²SCAN+rVV10 single point with band energies, 8 runs (2 atoms, 6×6×6 k-mesh): from 1 s (bands at 32 k-points) to 2 s (bands at 4 k-points) on 4 vCPUs (Intel Xeon), summing to 12 s.", "The learned potential PET-MAD, relaxation, and quasi-harmonic phonons in supercells (2-atom unit cell): 32 s on 4 vCPUs (AMD EPYC)."]}}